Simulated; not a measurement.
{"formula": "AgCdInSe3", "space_group": "Cm", "property": "point defect", "of": {"defect": "Yb on Cd's site"}, "method": {"name": "r²SCAN+rVV10 supercell at one k-point, searched from several starting structures in PBEsol, corrected for its size, and set against HSE06's band edges", "program": "VASP 6.6.1, with our DFT code for the band edges and the permittivity, and pydefect 0.10.1 for the correction", "known_error": "Levels of a 4f shell weren't checked against measurement, but in r²SCAN Eu's lay 1.1 and 2.9 eV nearer the valence band, in two crystals, than an empirical model of spectra puts them; formation energies were 0.5 eV off for Schottky and Frenkel pairs, nearly all in halides, and a like calculation of neutral oxygen vacancies was 0.8 eV off."}, "notes": ["An electron that might trap itself beside it wasn't sought. Only the nearest neighbours are listed, so longer bonds may be left out.", "The remaining notes are on the crystal's structure and ground state.", "r²SCAN+rVV10 puts Cu's and Ag's filled d levels too high, so such a compound's gap is typically 0.6 to 1.1 eV too narrow, and can close."], "caution": "Some of these results are doubtful; see the notes after them.", "values": {"stable_charges": null, "transition_levels": null, "formation_energy_with_fermi_level_at_valence_band_top_eV": null, "formation_energy_with_fermi_level_in_mid_gap_eV": null}, "structure": {"cell": {"a": 14.222, "b": 4.262, "c": 6.125, "beta": 115.62}, "sites": [["Ag", "2a", 0, 0, 0], ["Cd", "2a", 0.3344, 0, 0.3319], ["In", "2a", 0.6626, 0, 0.6458], ["Se", "2a", 0.1652, 0, 0.9042], ["Se", "2a", 0.4988, 0, 0.2459], ["Se", "2a", 0.831, 0, 0.5826]], "relaxed_in": "r²SCAN+rVV10", "starting_structure": "a calculated one, made by putting other elements into a structure from the Materials Project or the Crystallography Open Database and relaxing it with the learned potential PET-OMat"}, "ground_state": {"method": "r²SCAN+rVV10", "program": "our DFT code", "energy_above_hull_meV_per_atom": 14, "magnetic_order": "none"}, "notes_on_the_results": {"notes": ["Charges from +2 to −2 were calculated, in a supercell of 48 atoms whose images lie 10.5 Å apart. There, at one mean-value k-point, away from Γ, VASP relaxed 13 defect structures with PBEsol, and then, with r²SCAN+rVV10, the best at each charge that the defect held. A relaxation stops, often at its first step in the second functional, once it is predicted to gain under 4 meV more in the first or 8 meV in the second, and that gain is counted. One that runs out of steps may have up to 50 meV left. The size correction (after Kumagai and Oba) uses a static permittivity of 10.0 to 11.1 by axis, from our DFT code's perturbation theory with r²SCAN. That functional gives this crystal a direct gap of only 0.22 eV, so the permittivity is a rough one, from a coarse k-mesh that avoids the points of high symmetry.", "The band edges are HSE06's, by our DFT code, 0.7 eV apart. Aligned by the mean electrostatic potential, HSE06's valence-band top lies 0.35 eV below r²SCAN+rVV10's, and its conduction-band bottom 0.23 eV above r²SCAN+rVV10's, whose gap is 0.16 eV with the supercell's settings. Unless it is said below, a deep level stays put while those edges move, so its depth changes by that edge's shift.", "The defect's levels aren't settled, since at a charge of +2, +1 and −2 a run didn't finish or didn't settle.", "The study goes on without counting those runs of the defect, so none of the numbers below is settled. That leaves no calculated state at a charge of −2, though one there may be stable. It may lie far lower, so any formation energy below may be far too high, and any charge beyond those that were calculated is a guess. As the Fermi level rises through the gap, the defect's charge goes from +1 to 0. (+1/0) lies 0.44 eV above the valence-band top and 0.30 eV below the conduction-band bottom.", "At a charge of 0, it has 4 Se at 2.74 to 2.79 Å, where Cd had 4 Se at 2.61 to 2.68 Å. At a charge of +1, with one unpaired electron and 69% of the atoms' spin on one Yb, it has 4 Se at 2.71 to 2.76 Å, where Cd had 4 Se at 2.61 to 2.68 Å.", "Formation energy, not settled: 1.08 eV with the Fermi level in mid-gap (0.71 eV at the valence-band top and 1.15 eV at the conduction-band bottom), under the conditions of growth that favour the defect most, with chemical potentials, counted from the elements at 0 K, of −4.25 eV for Yb and −1.01 eV for Cd, in equilibrium with elemental Ag, solid CdSe from the Materials Project, solid AgInSe₂ from the Materials Project, solid Yb₃Se₄ (structure by analogy) and solid CdIn₂Se₄ from the Materials Project. These energies put the crystal 14 meV per atom above its competing phases of other formulas, which is within the functional's error, so it is taken as level with them, which narrows the chemical potentials' range or fixes them.", "At a charge of 0 the defect can capture a hole from the valence-band top, which frees 0.44 eV. Its luminescence isn't settled, since its levels aren't, so these numbers are only for information. The atoms then move, by 1.2 amu^½ Å in mass-weighted distance, and give 0.09 eV to phonons, so the emission peaks at 0.36 eV. Of that relaxation, 0.06 eV is the correction for the cell's size, mostly for the ions' polarisation beyond it. The motion and its forces are only those within the cell. They relax too little within the cell for the phonons' energy to be told from noise, but by a classical estimate the band is 0.16 eV wide at half its height at 300 K. As it came, that energy is 18 meV, for a Huang–Rhys factor of 5.0, which is only for information. The two states' parabolas cross 0.36 eV up, which is the classical barrier to capture without light. Any error in HSE06's gap passes into these energies.", "At a charge of +2, +1 and −2 at least one starting structure didn't settle, or rearranged the whole cell, and is left out. Where Yb has a partly filled d or f shell, its levels are less sure, since r²SCAN misplaces such a shell. Spin–orbit coupling is left out, though it is strong in the f shell of Yb. Not every starting structure settled in the search for a distortion that traps a hole at a charge of 0, so a lower state at a charge of +1 may have been missed."]}, "run_times": {"this_property": ["Our DFT code, r²SCAN single point, 2 runs (6 atoms): 9 s (60 k-points) and 12 s (243 k-points) on 4 vCPUs.", "Our DFT code, r²SCAN single point with band energies, 4 runs (6 atoms, 135 k-points): from 10 s (bands at 5 k-points) to 32 s (bands at 205 k-points) on 4 vCPUs, summing to 80 s.", "Our DFT code, HSE06 single point with band energies, 2 runs (6 atoms, 135 k-points): 2.5 min (bands at 1 k-point) and 3.6 min (bands at 5 k-points) on 16 vCPUs (AMD EPYC).", "Our DFT code, HSE06 single point (6 atoms, 135 k-points): 2.6 min on 16 vCPUs (AMD EPYC).", "Our DFT code, r²SCAN DFPT permittivity and Born charges with their ground state (6 atoms, 48 k-points): 3.6 min on 4 vCPUs (AMD EPYC).", "Our DFT code, r²SCAN DFPT Γ-point phonons with their ground state (6 atoms, 48 k-points): 4.3 min on 16 vCPUs (AMD EPYC).", "pydefect, finite-size charge corrections, 16 runs: 2 to 4 s each on 4 vCPUs, summing to 39 s.", "Its runs, timed or not, include those on the perfect crystal, and any on an element, but not those behind its hull of competing phases."]}}